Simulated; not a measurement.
{"formula": "CsH2AsO4", "space_group": "Fdd2", "property": "Seebeck coefficient against doping and temperature", "of": {"carriers": "electrons"}, "method": {"name": "Boltzmann equation at a constant relaxation time, on HSE06's bands with spin–orbit coupling, as our own script fitted them to its levels and r²SCAN's", "program": "The DFT code and BoltzTraP2 26.3.1", "known_error": "In our only tests with gaps over 1 eV in r²SCAN, on three oxides and TiCoSb, whose gaps reach 2.2 eV, it fell short of all 14 measured coefficients, typically by a third."}, "notes": ["BoltzTraP2 interpolated the bands from 92 k-points that symmetry leaves distinct, and misses further points near the edges by about 1 meV.", "Each mass is that of one parabolic band with as many electrons and the same conductivity or Seebeck coefficient.", "The values without an axis are for grains of all orientations side by side.", "While one sign of carrier conducts, the coefficient depends on how the relaxation time changes with energy, and not on its length. The second set of values has scattering in proportion to the density of states, which in doped crystals missed measurements by more, nearly always falling short, and sometimes had the wrong sign.", "The highest power factor is sought among the dopings of 10¹⁷ to 10²¹ per cm³ that give the coefficient the carriers' own sign, and leave the Fermi level within 0.5 eV of the gap.", "Doping only moves the Fermi level in the static crystal's bands, which is crude at 10²¹ per cm³. Phonon drag and polarons are left out, and whether the crystal can be so doped or so heated isn't calculated.", "The remaining notes are on the crystal's structure and ground state.", "The gap in r²SCAN is typically 20 to 30% too narrow, by our tests."], "caution": "Some of these results are doubtful; see the notes after them.", "structure": {"cell": {"a": 11.192, "b": 11.605, "c": 7.887}, "sites": [["Cs", "8a", 0, 0, 0], ["H", "16b", 0.0716, 0.2091, 0.634], ["As", "8a", 0, 0, 0.5195], ["O", "16b", 0.0269, 0.3812, 0.1305], ["O", "16b", 0.1191, 0.0266, 0.3842]], "relaxed_in": "r²SCAN", "starting_structure": "a measured one, of the deuterated compound, from the Crystallography Open Database"}, "values": {"net_doping_per_cm3": [1e+18, 1e+19, 1e+20, 1e+21], "seebeck_coefficient_microvolt_per_K": {"300 K": [-401, -211, -67, null], "600 K": [-492, -296, -123, null], "900 K": [-545, -348, -165, null]}, "seebeck_coefficient_with_scattering_by_density_of_states_microvolt_per_K": {"300 K": [-352, -168, -43, null], "600 K": [-442, -249, -86, null], "900 K": [-494, -299, -121, null]}, "seebeck_coefficient_by_axis_microvolt_per_K": {"a": {"300 K": [-401, -210, -68, null], "600 K": [-492, -296, -123, null], "900 K": [-545, -348, -165, null]}, "b": {"300 K": [-401, -211, -67, null], "600 K": [-492, -296, -123, null], "900 K": [-546, -349, -165, null]}, "c": {"300 K": [-401, -211, -67, null], "600 K": [-491, -296, -122, null], "900 K": [-544, -347, -164, null]}}, "conductivity_over_relaxation_time_1e18_per_ohm_m_s": {"300 K": [0.057, 0.57, 5.4, null], "600 K": [0.055, 0.55, 5.3, null], "900 K": [0.054, 0.53, 5.2, null]}, "conductivity_over_relaxation_time_by_axis_1e18_per_ohm_m_s": {"a": {"300 K": [0.06, 0.59, 5.7, null], "600 K": [0.058, 0.58, 5.6, null], "900 K": [0.056, 0.56, 5.5, null]}, "b": {"300 K": [0.06, 0.59, 5.7, null], "600 K": [0.058, 0.58, 5.6, null], "900 K": [0.056, 0.56, 5.5, null]}, "c": {"300 K": [0.051, 0.51, 4.9, null], "600 K": [0.05, 0.5, 4.8, null], "900 K": [0.048, 0.48, 4.7, null]}}, "fermi_level_above_the_conduction_band_bottom_eV": {"300 K": [-0.06, 0.01, 0.15, null], "600 K": [-0.17, -0.04, 0.14, null], "900 K": [-0.3, -0.11, 0.11, null]}, "conductivity_mass_in_electron_masses": {"300 K": [0.5, 0.5, 0.52, null], "600 K": [0.51, 0.51, 0.53, null], "900 K": [0.53, 0.53, 0.54, null]}, "seebeck_mass_in_electron_masses": {"300 K": [0.49, 0.49, 0.5, null], "600 K": [0.49, 0.49, 0.5, null], "900 K": [0.5, 0.5, 0.5, null]}, "highest_power_factor_over_relaxation_time_1e10_W_per_m_K2_s": {"300 K": 2.9, "600 K": 8.0, "900 K": 14}, "doping_at_that_power_factor_per_cm3": {"300 K": 3e+19, "600 K": 9e+19, "900 K": 1e+20}, "seebeck_coefficient_at_that_power_factor_microvolt_per_K": {"300 K": -130, "600 K": -132, "900 K": -138}, "gap_of_these_bands_eV": 6.06}, "ground_state": {"method": "r²SCAN", "program": "dft", "energy_above_hull_meV_per_atom": 0, "magnetic_order": "none"}, "notes_on_the_results": {"notes": ["The bands are r²SCAN's, corrected by a fit to HSE06's own levels at 38 k-points. Near the edges the fit misses a point that is left out of it by about 1 meV, on average.", "The bands have a gap of 6.06 eV, against a gap of 4.87 eV in r²SCAN with spin–orbit coupling.", "Within 0.3 eV of their bottom, the conduction bands have minima at Γ (one valley).", "A null Seebeck coefficient at one doping is where the Fermi level would lie over 0.5 eV beyond the gap, which wasn't calculated."]}, "run_times": {"this_property": ["r²SCAN+SOC single point with band energies, 4 runs (16 atoms, 32 k-points): from 10 s (bands at 8 k-points) to 30 s (bands at 25 k-points) on 16 vCPUs (AMD EPYC), summing to 85 s.", "Gaussian-process model of a hybrid's correction to the bands, 3 runs: 1 s each on 4 vCPUs (AMD EPYC), summing to 3 s.", "HSE06+SOC single point with band energies, 2 runs (16 atoms, 3×3×3 k-mesh, light settings): 3.1 min (bands at 12 k-points) and 4.1 min (bands at 18 k-points) on 16 vCPUs (AMD EPYC).", "BoltzTraP2, band interpolation and Boltzmann transport (16 atoms, 22 bands, 92 irreducible k-points): 8 s on 4 vCPUs (AMD EPYC).", "BoltzTraP2, band interpolation and search for valleys (16 atoms, 22 bands, 92 irreducible k-points): 2 s on 4 vCPUs (AMD EPYC).", "Together these used 2.3 vCPU-hours."]}}